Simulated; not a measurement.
{"formula": "Cu2FeSnSe4", "space_group": "I-42m", "property": "orbital make-up of the electronic states", "method": {"name": "r²SCAN, with Löwdin's projections of the states", "program": "our DFT code", "known_error": "In our tests on 61 crystals, our DFT code and VASP agreed within 0.05 eV on a centre and 1 point on a share nine times in ten, but another choice of orbitals often changes a share by 10 to 60% of itself, and typically moves a centre by 0.1 eV, or by 0.3 for an early metal's d and 0.7 for a metal's p."}, "notes": ["Our DFT code projects the states on free atoms' orbitals, made orthogonal by Löwdin's method, and our own script averages over energy, so counts and shares are approximate.", "A shell's centre is the mean energy of the middle 80% of its filled states, over all its element's atoms, and its marks are the means around their 10% and 90% points. Its count includes its share of the bonds, so a formally empty shell has one too.", "Energies are from the valence-band top, and states are counted down to −12 eV, or −17 for Sn 5s, Sn 5p and Se 4p. A shell may have gaps between its marks, so its centre is a mean and needn't be a level. Weight in a distant band can pull a mark far out, and the centre too.", "The shares of the highest filled and the lowest empty state are means over any states that are degenerate with them. Those within 0.3 eV can differ, since a flatter band nearby can outweigh that state.", "The rest of the states lies in shells that aren't named, such as most elements' outer s, or in no orbital, as between the atoms. Most metals' empty p shells aren't projected on, so their neighbours' counts and shares take in part of that weight.", "These states are calculated without spin–orbit coupling, which would split Se 4p and Sn 5p.", "The remaining notes are on the crystal's structure and ground state.", "r²SCAN can choose the wrong magnetic order, or give one to a crystal that really has none."], "caution": "The crystal's structure or ground state is in some doubt; see the notes after the results.", "structure": {"cell": {"a": 5.73, "c": 11.207}, "sites": [["Cu", "4d", 0, 0.5, 0.25], ["Fe", "2a", 0, 0, 0], ["Sn", "2b", 0, 0, 0.5], ["Se", "8i", 0.2381, 0.2381, 0.1334]], "relaxed_in": "r²SCAN", "starting_structure": "a calculated one from the Materials Project"}, "values": {"filled_shells": {"Cu 3d": {"electrons_per_atom": 9.8, "centre_eV": -2.02, "lower_mark_eV": -3.7, "upper_mark_eV": -0.9}, "Fe 3d": {"electrons_per_atom": 6.4, "centre_eV": -3.18, "lower_mark_eV": -4.9, "upper_mark_eV": -0.5}, "Sn 5s": {"electrons_per_atom": 1.4, "centre_eV": -8.23, "lower_mark_eV": -14.1, "upper_mark_eV": -3.5}, "Sn 5p": {"electrons_per_atom": 2.0, "centre_eV": null, "lower_mark_eV": null, "upper_mark_eV": -1.6}, "Se 4p": {"electrons_per_atom": 4.7, "centre_eV": -3.78, "lower_mark_eV": -5.8, "upper_mark_eV": -1.0}}, "shares_within_0.3_eV_of_the_valence_band_top_percent": {"Fe 3d": 46, "Se 4p": 27, "Cu 3d": 20, "Sn 5p": 3, "Sn 5s": 1, "the rest": 4}, "shares_within_0.3_eV_of_the_conduction_band_bottom_percent": {"Se 4p": 36, "Fe 3d": 29, "Sn 5s": 17, "Cu 3d": 7, "Sn 5p": 1, "the rest": 10}, "shares_of_the_highest_filled_state_percent": {"Se 4p": 55, "Cu 3d": 35, "Fe 3d": 8, "the rest": 2}, "shares_of_the_lowest_empty_state_percent": {"Se 4p": 41, "Sn 5s": 24, "Fe 3d": 17, "Cu 3d": 7, "Sn 5p": 1, "the rest": 10}}, "ground_state": {"method": "r²SCAN", "program": "our DFT code", "energy_above_hull_meV_per_atom": 15, "magnetic_order": "antiferromagnetic"}, "notes_on_the_results": {"notes": ["Part of Sn 5p lies far down, among the s bands, which pull its lower mark down to −13.8 eV, and can pull its centre too, which comes out at −5.60 eV, so neither is given as a value.", "The remaining notes are on the crystal's structure and ground state.", "Without a U, the gap in r²SCAN of a compound with moments on an open d shell can be several times too narrow."]}, "run_times": {"this_property": ["Our DFT code, r²SCAN single point with density of states (16 atoms, 100 k-points, 567-point k-mesh for the density of states, spin-polarised): 1.9 min on 16 vCPUs (AMD EPYC)."]}}